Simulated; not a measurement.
{"formula": "YbAgSn", "space_group": "P-6m2", "property": "Mössbauer parameters", "of": {"nucleus": "119Sn"}, "method": {"name": "r²SCAN", "program": "dft", "known_error": "In our tests its isomer shifts missed 27 measured ones by 0.12 mm/s on average, and its splittings were typically a quarter off, and too large for tin(II)."}, "notes": ["The parameters are for atoms at rest. Velocities are for the γ ray of 23.87 keV. The splitting has the sign of eQVzz, for the excited level's tabulated quadrupole moment Q of −132 mb (Stone, IAEA, INDC(NDS)-0833, 2021). A site's number counts its element's sites in the structure's order.", "The isomer shift is against CaSnO₃ or SnO₂, from the density at the nucleus by a straight line that is fitted to the measured shifts of 27 sites. How well it ranks similar crystals hasn't been tested.", "Spin–orbit coupling is left out, which can move the gradients at and beside Yb and Sn. In our tests it moved some heavy elements' by next to nothing, and Bi's in Bi₂Se₃ by over half.", "The remaining notes are on the crystal's structure and ground state.", "r²SCAN binds trivalent Yb too weakly, by about 0.6 eV for each Yb atom beyond its usual error, and divalent YbCl₂ by 0.4, in our tests against measurement. It also puts Yb's filled 4f levels too high, which narrows the gap of a compound of divalent Yb or closes it."], "caution": "The crystal's structure or ground state is in some doubt; see the notes after the results.", "structure": {"cell": {"a": 4.782, "c": 10.808}, "sites": [["Yb", "1a", 0, 0, 0], ["Yb", "2g", 0, 0, 0.3327], ["Ag", "1d", "1/3", "2/3", 0.5], ["Ag", "2i", "2/3", "1/3", 0.1937], ["Sn", "1f", "2/3", "1/3", 0.5], ["Sn", "2h", "1/3", "2/3", 0.1476]], "relaxed_in": "r²SCAN", "starting_structure": "a measured one from the Crystallography Open Database"}, "values": {"sites": {"Sn1": {"isomer_shift_mm_per_s": 1.72, "quadrupole_splitting_mm_per_s": -0.45, "Vzz_1e21_V_per_m2": 5.46, "asymmetry": 0, "Vzz_axis": "along c"}, "Sn2": {"isomer_shift_mm_per_s": 1.83, "quadrupole_splitting_mm_per_s": -1.44, "Vzz_1e21_V_per_m2": 17.4, "asymmetry": 0, "Vzz_axis": "along c"}}, "mean_isomer_shift_mm_per_s": 1.79}, "ground_state": {"method": "r²SCAN", "program": "dft", "energy_above_hull_meV_per_atom": 0, "magnetic_order": "none"}, "notes_on_the_results": {"notes": ["By Löwdin's projections, Sn1's valence shell holds 1.27 s and 3.29 p electrons, of which the p orbital along the axis of Vzz holds 1.10 electrons, and the two across it 1.10 each on average; Sn2's valence shell holds 1.27 s and 3.08 p electrons, of which the p orbital along the axis of Vzz holds 0.85 electrons, and the two across it 1.11 each on average. These counts move charge from anions to cations, so they compare only between sites with like neighbours, and to about 0.03 electron. In our tests such counts followed large changes of a gradient, but not always those of about 10%. In a few test crystals an s electron was worth about +3.6 mm/s of shift, and a p electron −0.4.", "The remaining notes are on the crystal's structure and ground state.", "Spin–orbit coupling takes the ground state's density of states at the Fermi level from 0.82 to 5.26 per eV per atom. So large a change may come from a sharp peak, and is then unreliable."]}, "run_times": {"this_property": ["r²SCAN single point with electric field gradients (9 atoms, 2,312 k-points): 58 s on 16 vCPUs (AMD EPYC).", "r²SCAN single point with electric field gradients (9 atoms, 1,014 k-points): 1.8 min on 4 vCPUs (AMD EPYC).", "r²SCAN single point (9 atoms, 605 k-points): 80 s on 4 vCPUs (AMD EPYC).", "Together these used 28 vCPU-minutes."]}}